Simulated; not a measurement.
{"formula": "LiRhGeO4", "space_group": "Imma", "property": "band gap under pressure", "method": {"name": "r²SCAN, from cells of slightly less and more volume with the shape and atoms relaxed, at 0 K", "program": "dft", "known_error": "In our tests of r²SCAN on nine mostly stiff crystals without moments, the gap's dE/d ln V was on average 1.0 eV from the measured one and its dE/dP 7 meV per GPa, though a soft crystal's error per GPa can be many times that."}, "notes": ["The remaining notes are on the crystal's structure and ground state.", "In our tests on compounds of Rh, Ir, Pd, Pt or Au with oxygen or a halogen, the gap in r²SCAN was typically 30 to 50% narrower than HSE06's, which may itself be too wide."], "caution": "Some of these results are doubtful; see the notes after them.", "values": {"gap_slope_with_pressure_meV_per_GPa": 8.5, "gap_slope_with_log_volume_eV": -1.25, "least_direct_gap_slope_with_log_volume_eV": -0.75, "hydrostatic_bulk_modulus_GPa": 147}, "structure": {"cell": {"a": 5.756, "b": 6.047, "c": 8.353}, "sites": [["Li", "4e", 0, 0.25, 0.6229], ["Rh", "4a", 0, 0, 0], ["Ge", "4c", 0.25, 0.25, 0.25], ["O", "8h", 0, 0.0354, 0.2441], ["O", "8i", 0.2343, 0.25, 0.0254]], "relaxed_in": "r²SCAN", "starting_structure": "a calculated one from the Materials Project"}, "ground_state": {"method": "r²SCAN", "program": "dft", "energy_above_hull_meV_per_atom": 0, "band_gap_eV": 2.11, "magnetic_order": "none"}, "notes_on_the_results": {"notes": ["With 2% less and more volume (steps of 0.02 in ln V), and the shape and atoms relaxed, the pressure changes by +3.06 and −2.83 GPa, which is a bulk modulus of 147 GPa. Each 1% of volume changes a by 0.31%, b by 0.39% and c by 0.30%.", "The r²SCAN gap changes by +24 meV when squeezed and by −27 meV when stretched, so dE/d ln V is −1.25 eV and dE/dP is 8.5 meV per GPa.", "The least direct gap changes by +13 meV when squeezed and by −17 meV when stretched, so its dE/d ln V is −0.75 eV and its dE/dP is 5.1 meV per GPa.", "A slope of under 1 eV in the volume is within the method's error, so even its sign is unsure."]}, "run_times": {"this_property": ["r²SCAN relaxation in a fixed cell, 6 runs (14 atoms, 288 k-points): from 5 s to 13 s (both of those: 4 steps) on 16 vCPUs, summing to 50 s.", "r²SCAN single point with band energies, 3 runs (14 atoms, 4×4×4 k-mesh, bands at 57 k-points): 27 to 28 s each on 4 vCPUs (Intel Xeon), summing to 82 s.", "Together these used 19 vCPU-minutes."]}}